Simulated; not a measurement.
{"formula": "FeSe2", "space_group": "Pnnm", "property": "point defect", "of": {"defect": "I on Se's site"}, "method": {"name": "r²SCAN supercell at one k-point, searched from several starting structures in PBEsol, corrected for its size, and set against HSE06's band edges", "program": "VASP 6.6.1, with our DFT code for the band edges and the permittivity, and pydefect 0.10.1 for the correction"}, "notes": ["Charges from +1 to −1 were calculated, in a supercell of 48 atoms whose images lie 9.6 Å apart. There, at one mean-value k-point, away from Γ, VASP relaxed ten defect structures with PBEsol, and then, with r²SCAN, the best at each charge that the defect held. A relaxation stops, often at its first step in the second functional, once it is predicted to gain under 4 meV more in the first or 8 meV in the second, and that gain is counted. One that runs out of steps may have up to 50 meV left. The size correction (after Kumagai and Oba) uses a static permittivity of 18 to 27 by axis.", "I₂ is taken as no richer than at 1000 K and 1 bar, and all else is at 0 K.", "Only the nearest neighbours are listed, so longer bonds may be left out. HSE06 may make the gap of a non-magnetic compound of Fe far too wide, as it does pyrite's by over 1 eV, so levels may lie nearer one edge or both than is given. The edges' error also passes into the formation energies of charged states, and of those with a shallow or localised carrier."], "caution": "Some of these results are doubtful; see the notes after them.", "values": {"host_band_gap_eV": 1.59, "stable_charges": [1, 0], "transition_levels": [{"charges": "+1/0", "above_valence_band_eV": 1.57, "below_conduction_band_eV": 0.02, "kind": "shallow donor"}], "formation_energy_with_fermi_level_at_valence_band_top_eV": {"+1": 2.15, "0": 3.72}, "formation_energy_with_fermi_level_in_mid_gap_eV": 2.95, "growth_for_these_energies": {"favours_the_defect": "most", "chemical_potentials_from_elements_at_0_K_eV": {"I": -1.06, "Se": 0.0}, "in_equilibrium_with": ["the phases into which the crystal would decompose, in its place", "I₂ gas at 1000 K and 1 bar", "elemental Se"]}}, "structure": {"cell": {"a": 4.783, "b": 5.759, "c": 3.583}, "sites": [["Fe", "2a", 0, 0, 0], ["Se", "4g", 0.2133, 0.3697, 0]], "relaxed_in": "r²SCAN", "starting_structure": "a measured one from the Crystallography Open Database"}, "ground_state": {"method": "r²SCAN", "program": "our DFT code", "energy_above_hull_meV_per_atom": 21, "magnetic_order": "none"}, "notes_on_the_results": {"notes": ["Aligned by the mean electrostatic potential, HSE06's valence-band top lies 0.50 eV below r²SCAN's, and its conduction-band bottom 0.34 eV above r²SCAN's, whose gap is 0.76 eV with the supercell's settings. Unless it is said below, a deep level stays put while those edges move, so its depth changes by that edge's shift.", "The level (+1/0) is shallow: no deeper state of its electron was found by a search that began in PBEsol, and a hydrogen-like model with a calculated band mass of 0.81 free-electron masses binds it by roughly 0.021 eV.", "At a charge of +1, it has 3 Fe at 2.42 to 2.46 Å and 1 Se at 2.70 Å, where Se had 3 Fe at 2.37 Å and 1 Se at 2.53 Å.", "These energies put the crystal 21 meV per atom above its competing phases of other formulas, which is within the functional's error, so it is taken as level with them, which narrows the chemical potentials' range or fixes them.", "This method can miss carriers that trap themselves on low-spin Co in its oxides, so it may miss one on Fe here, and a shallow level may in truth be deep. At a charge of −1 the extra electrons spread widely from each of the search's usual starting structures that settled in PBEsol, whose conduction band lies too low. So four distorted starting structures were relaxed again at a k-point where that band lies 0.18 eV higher. None gave a settled structure with those electrons localised in the gap. A DX centre isn't ruled out.", "The remaining notes are on the crystal's structure and ground state.", "At its size, the gap in r²SCAN is typically 20 to 40% too narrow, by our tests, and can be under half the real one."], "on_the_method": {"known_error": "Twenty donors' levels were 0.15 eV from measured ones on average, but the seven deeper than 0.1 eV were 0.4 off and the worst 1.4; formation energies were 0.5 eV off for Schottky and Frenkel pairs, nearly all in halides, and a like calculation of neutral oxygen vacancies was 0.8 eV off."}}, "run_times": {"this_property": ["Our DFT code, r²SCAN single point (6 atoms, 90 k-points): 5 s on 4 vCPUs (AMD EPYC).", "Our DFT code, HSE06 single point with band energies (6 atoms, 192 k-points, bands at 8 k-points): 1.9 min on 16 vCPUs (AMD EPYC).", "Our DFT code, r²SCAN single point with band energies (6 atoms, 250 k-points, bands at 4 k-points): 8 s on 4 vCPUs (AMD EPYC).", "Our DFT code, r²SCAN DFPT Γ-point phonons, permittivity and Born charges with their ground state (6 atoms, 240 k-points, further k-points of its own for the field's response): 24 s on 16 vCPUs (AMD EPYC).", "pydefect, finite-size charge corrections, 9 runs: 2 s each on 4 vCPUs (AMD EPYC), summing to 18 s.", "Its runs, timed or not, include those on the perfect crystal, and any on an element, but not those behind its hull of competing phases."]}}